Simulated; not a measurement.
{"property": "capture of carriers at a defect's level", "host": "α-quartz SiO₂", "formula": "SiO2", "space_group": "P3_221", "defect": "Al on a site of Si next to Hf on a site of Si", "symbol": "Al_Si–Hf_Si", "level": "(+1/0)", "series": ["Capture at the levels of Al_Si–Hf_Si in α-quartz SiO₂", "Capture at the (+1/0) level of Al_Si in α-quartz SiO₂, alone and with a neighbouring defect", "Capture at the (+1/0) level of Hf_Si in α-quartz SiO₂, alone and with a neighbouring defect"], "method": "Every value is calculated by DFT, and not measured, in our plane-wave PAW DFT code. Each is under its method's name: the screened hybrid HSE06; DD-r²SCAN, which is r²SCAN with a share of 1/ε∞ = 0.417 of unscreened exact exchange; the middle-range hybrid HISS; or plain r²SCAN, whose gap is too narrow. The cell has 144 sites, on r²SCAN's lattice, with one mean-value k-point and smooth cutoffs centred on 510 eV (HSE06 and HISS) and 540 eV (DD-r²SCAN and r²SCAN). Each charge's start came from a search of many sites, shapes and spins in r²SCAN and HSE06, on an earlier build. HSE06 relaxed those starts. To find two states that a downhill path joins, one charge's structure is then given the other charge and relaxed. Each method relaxed both states at those spins, and followed each along the line through the minima, with closed shells kept unpolarised. Lower electronic states were searched for at both minima's structures, and not at the other points. The points take a looser SCF tolerance than the default, which moved a test's energy by under 0.2 meV. Where the carrier leaves its orbital on the defect, the difference of the two curves is extended as a straight line. Levels have Kumagai and Oba's correction (Phys. Rev. B 89, 195205), and count from that method's own band edges. The ions beyond the cell are added, as a second vibration that a point charge displaces, to the relaxation energies, Huang–Rhys factors, light, barriers and cross-sections. Cross-sections follow Alkauskas, Yan and Van de Walle (Phys. Rev. B 90, 075202), on each method's anharmonic curves. All take HSE06's electron–phonon coupling with the bands within 26 meV of the edge, uncorrected for the cell's charge, and a point charge's Sommerfeld factor at HSE06's harmonic mean mass. That analysis is by our own code. There is no spin–orbit coupling, dispersion term, vibrational entropy or narrowing of the gap by vibrations.", "lab_check": {"result": "This kind missed most of the marks that were set before it was compared with measurements. Only its levels passed. The figures are HSE06's, mostly for Si, Ge and GaN, and no gate oxide or silicon nitride was checked.", "levels": "Passed in HSE06 and DD-r²SCAN, and missed in the other two. 55 of 57 were found, and missed by 0.13 eV on average (10% of the gap), and by up to 0.67. DD-r²SCAN's missed by 0.13, HISS's by 0.18 and r²SCAN's by 0.28. Differences within a host missed by 0.14 eV, which is 90% of their mean size, though those over 0.2 eV had the right sign in 93% of pairs. The only three in oxides (Ga₂O₃ and ZnO) were all about 0.4 eV too shallow (34 to 71% of their depth). HSE06's gaps of GaN and AlN are 8% too narrow, and the other hybrids' 5 to 16% too wide. Oxides' gaps may be further off.", "relaxation_energies": "Missed. 20 were too large by 0.17 eV on average (53% of the measured mean), as an offset and not a factor, and the other hybrids' were larger still. In GaN about 0.07 eV of that comes from how the measured ones are defined. Changes within a host were good to 28%, and those over 0.1 eV had the right sign in 96% of pairs. Ten phonon energies were 37% too low, largely as they leave out the ions beyond the cell.", "light": "Missed. All 16 energies were too low, by 0.45 eV on average (17%; DD-r²SCAN's missed by 12% and HISS's by 11%) and by up to 1.3 in ZnO, though changes over 0.2 eV within a host all had the right sign. Ten widths in GaN were within 11% on average, but their order was unreliable.", "cross_sections": "Missed badly. 30 of 44 got a value. The 16 that release under three times their relaxation energy were off by a median factor of 10, and by up to 10⁵. The other 14 were off by a median factor of about 6,000, and by up to 10¹⁰ or more, nearly all too low, as were all 7 at attractive centres.", "barriers": "Missed. The cross-sections' own had a value for only 11, which missed by 0.02 eV on average, or as much as their size. Of the 16 classical barriers on the curves, 8 were under 0.1 eV, and the rest were 0.12 to 2.3 eV. So a high barrier or a small cross-section here doesn't show that the real capture is slow."}, "known_error": "A random sample, of 69 levels of 25 defects, was repeated in HSE06 in a cell about twice as large, at one k-point. In gaps over 2 eV the levels moved by 0.3% of the gap on average, the relaxation energies by 1.5% of their mean and the barriers by 5% of theirs. In narrower gaps those were 1.3%, 7% and 27%, the last mostly in a few cases. Cross-sections typically moved under twofold, but at worst by over 10⁵ (in Ge). By the later, fuller set of those repeats, about one in nine distances between the minima, and one in seven Huang–Rhys factors, moved by 10% or more. Searching 26 crossings in all coordinates changed their barriers by about 20% of their mean, and lowered 5 by over 0.1 eV. In a small cell, VASP's HSE06 repeated 172 sums of the two relaxation energies to 0.3% of their mean in the wider gaps, and to 0.5% in the narrower. In one more it ended in another electronic state, and was 55% higher. A barrier that rests on an extended curve is rough. Searching 61 defects again, with three times the random moves, found a lower state at 7 of their 183 stable charges (4%).", "definitions": "Q is the mass-weighted distance along the straight line from the higher charge's minimum (x = 0) to the lower's (x = 1). A charge's relaxation energy is its energy at the other's structure above its own minimum. Its phonon energy is from the cell's curvature along Q about that minimum, and its Huang–Rhys factor counts the phonons in its relaxation. A barrier on the curves is the least classical energy at which the two states meet, with the carrier at its band's edge. Tunnelling or a crossing off the line can make a real activation energy far lower, and a repulsive centre's field adds to it. Marcus's is (released − λ)²/4λ, for the mean relaxation energy λ, where the two are within twofold. A capture is inverted if it releases more than the final charge's relaxation energy. Light's energies are vertical ones, between the level and that band's edge. They're given where they lie in the gap and both charges keep the carrier on the defect, and don't show that it glows. A width is at half height, for a Gaussian. It takes one vibration along the line for all those in the cell, and so is narrower than they would give wherever soft and stiff ones both take part. A cross-section is for direct capture by many phonons alone, into one final structure, and is the coefficient over √(3kT/m), with the density-of-states mass. It leaves out capture through excited or hydrogen-like states, other vibrations, Auger capture and light, so a real one can be far larger. The carrier is taken to be in its band, though many oxides trap holes by themselves. A host's atom between the sites, with an empty site beside it, has sometimes just swung aside by about 1 Å, with its bonds whole. A small v is a vacancy.", "notes_with_values_in_HSE06_unless_they_name_another_method": ["Some of these results are doubtful; see the notes after them."], "band_gap_eV": {"HSE06": 7.82, "DD-r²SCAN": 10.58, "HISS": 8.97, "r²SCAN": 6.61}, "level_above_valence_band_eV": {"HSE06": 0.04, "DD-r²SCAN": 1.64, "HISS": 0.53}, "distance_between_the_minima_u½Å": {"HSE06": 2.4, "DD-r²SCAN": 3.41, "HISS": 3.15}, "longest_move_of_an_atom_Å": {"HSE06": 0.21, "DD-r²SCAN": 0.34, "HISS": 0.3}, "part_of_each_relaxation_energy_from_ions_beyond_the_cell_eV": 0.33, "states": [{"charge": 1, "net_spin_μB": 2, "structure_in_HSE06": "One Al lies 0.51 Å from a 4-fold site of Si, with 4 O at 1.67 to 1.80 Å. One Hf lies on a 4-fold site of Si, with 4 O at 1.90 to 2.03 Å. Those two atoms are 3.40 Å apart.", "relaxation_is_a_rough_one_from_an_extended_curve_in": "HSE06 and HISS", "relaxation_energy_eV": {"HSE06": 0.83, "DD-r²SCAN": 1.45, "HISS": 1.26}, "phonon_energy_meV": {"HSE06": 29, "DD-r²SCAN": 28, "HISS": 29}, "Huang_Rhys_factor": {"HSE06": 20.0, "DD-r²SCAN": 43.0, "HISS": 35.0}}, {"charge": 0, "net_spin_μB": 1, "structure_in_HSE06": "One Al lies 0.48 Å from a 4-fold site of Si, with 4 O at 1.69 to 1.80 Å. One Hf lies 0.30 Å from a 4-fold site of Si, with 4 O at 1.90 to 2.01 Å. Those two atoms are 3.35 Å apart.", "relaxation_energy_eV": {"HSE06": 1.14, "DD-r²SCAN": 1.66, "HISS": 1.55}, "phonon_energy_meV": {"HSE06": 38, "DD-r²SCAN": 34, "HISS": 36}, "Huang_Rhys_factor": {"HSE06": 24.0, "DD-r²SCAN": 42.0, "HISS": 37.0}}], "electron_capture": {"reaction": "Al_Si–Hf_Si(+1) + e⁻ → Al_Si–Hf_Si(0)", "centre": "attractive", "energy_released_eV": {"HSE06": 7.78, "DD-r²SCAN": 8.94, "HISS": 8.44}, "barrier_rests_on_an_extended_curve_in": "HSE06, DD-r²SCAN and HISS", "barrier_on_the_curves_eV": {"HSE06": "over 2.5", "DD-r²SCAN": "over 2.5", "HISS": "over 2.5"}, "Marcus's_barrier_eV": {"HSE06": "over 2.5", "DD-r²SCAN": "over 2.5", "HISS": "over 2.5"}, "emitted_light_eV": {"HSE06": 6.65, "DD-r²SCAN": 7.28, "HISS": 6.9}, "its_width_at_0_K_eV": {"HSE06": 0.59, "DD-r²SCAN": 0.65, "HISS": 0.63}, "absorbed_light_that_frees_the_carrier_eV": {"DD-r²SCAN": 10.38}, "doubts_on_the_cross_section": "In HSE06 the capture releases over three times its relaxation energy, where one vibration gives far too little, and other routes usually take over. An attractive centre often captures much faster through its hydrogen-like states.", "direct_multiphonon_cross_section_at_300_K_cm²": {"HSE06": "under 1e-24", "DD-r²SCAN": "under 1e-24", "HISS": "under 1e-24"}, "in_HSE06": {"coupling_eV_per_u½Å": 0.038, "coupling_taken_at": "Al_Si–Hf_Si(+1)", "Sommerfeld_factor_at_300_K": 25.0}}, "hole_capture": {"reaction": "Al_Si–Hf_Si(0) + h⁺ → Al_Si–Hf_Si(+1)", "centre": "neutral", "energy_released_eV": {"HSE06": 0.04, "DD-r²SCAN": 1.64, "HISS": 0.53}, "barrier_rests_on_an_extended_curve_in": "HSE06 and DD-r²SCAN", "barrier_on_the_curves_eV": {"DD-r²SCAN": 0.01}, "Marcus's_barrier_eV": {"HSE06": 0.23, "DD-r²SCAN": 0.0, "HISS": 0.14}, "emitted_light_eV": {"DD-r²SCAN": 0.2}, "absorbed_light_that_frees_the_carrier_eV": {"HSE06": 1.17, "DD-r²SCAN": 3.3, "HISS": 2.08}, "doubts_on_the_cross_section": "A value over 1.0e-14 cm² passes what s-wave scattering allows at 300 K, so it only shows that the capture is very fast.", "direct_multiphonon_cross_section_at_300_K_cm²": {"HSE06": 6.4e-18, "DD-r²SCAN": 1.9e-14, "HISS": 2.3e-16}, "its_range_among_the_hybrids_in_decades": 3.5, "in_HSE06": {"coupling_eV_per_u½Å": 0.022, "coupling_taken_at": "Al_Si–Hf_Si(+1)", "Sommerfeld_factor_at_300_K": 1.0, "coefficient_at_300_K_cm³_per_s": 3.6e-11, "cross_section_cm²": {"150 K": 1.7e-19, "450 K": 3.1e-17}, "its_activation_energy_near_300_K_eV": 0.11}}, "agreement_between_methods": {"the_level_lies": {"in the gap's lower half": "HSE06, DD-r²SCAN and HISS"}, "the_lower_barrier_on_the_curves_is": {"the hole's": "HSE06, DD-r²SCAN and HISS"}, "the_electron's_capture_is": {"inverted": "HSE06, DD-r²SCAN and HISS"}, "the_hole's_capture_is": {"not inverted": "HSE06 and HISS", "inverted": "DD-r²SCAN"}, "range_of_λ_among_the_hybrids_as_percent_of_its_mean": 43}, "atoms_in_HSE06": {"orbital_that_takes_the_carrier": "By Löwdin's projections at x = 0.5 and one k-point, which can make like atoms differ, it has 41% on O4 (mostly p), 12% on O9 (mostly p), 12% on O2 (mostly p) and 7% on O10 (mostly p), and 10% on the half of the atoms that is furthest from the defect.", "bonds_and_near_distances_that_change_most_Å_from_+1_to_0": ["O4–Al1 1.802 → 1.687", "O4–Si1 1.677 → 1.592", "O8–Si1 1.586 → 1.623", "O9–Si2 1.648 → 1.616", "Si1–O10 1.589 → 1.619", "O1–Al1 1.670 → 1.699"], "columns": "atom | place at x = 0, in Å from the defect's middle | move to x = 1, in Å | moments at x = 0 and 1, in μB | Bader charges likewise", "nearest_atoms": ["Al1 | -0.35 1.33 0.99 | -0.06 0.01 -0.08 | 0.03 0.01 | 2.58 2.58", "Hf1 | 0.35 -1.33 -0.99 | -0.01 0.00 0.04 | 0.02 0.02 | 2.73 2.72", "O1 | 1.26 1.29 1.40 | -0.03 -0.13 -0.12 | 0.01 0.00 | -1.67 -1.68", "O2 | -1.42 0.52 2.05 | 0.06 -0.01 0.04 | 0.32 0.25 | -1.41 -1.47", "O3 | -0.80 0.16 -0.26 | -0.12 -0.12 0.05 | 0.61 0.63 | -1.03 -1.00", "O4 | -0.90 2.75 0.03 | -0.04 -0.03 0.07 | 0.65 0.01 | -1.10 -1.67", "O5 | -0.59 -2.77 -1.79 | 0.00 0.01 0.01 | 0.01 0.00 | -1.48 -1.49", "O6 | 1.53 -2.05 0.32 | 0.02 0.00 0.02 | 0.01 0.01 | -1.47 -1.48", "O7 | 1.50 -0.64 -2.34 | -0.03 0.02 0.03 | 0.01 0.00 | -1.48 -1.49", "Si1 | -1.99 3.05 -1.21 | 0.06 0.01 0.10 | 0.01 0.00 | 3.34 3.34", "O8 | -2.83 1.79 -1.68 | 0.01 0.03 0.02 | 0.00 0.00 | -1.66 -1.67", "O9 | -2.86 4.10 -0.39 | -0.05 0.12 -0.17 | 0.15 0.00 | -1.56 -1.67", "O10 | -1.07 3.55 -2.41 | 0.00 -0.01 0.01 | 0.05 0.00 | -1.63 -1.68", "Si2 | -2.88 5.25 0.79 | -0.02 -0.03 -0.08 | 0.01 0.00 | 3.35 3.34"]}, "curves_in_HSE06": {"columns": "x | Q in u½Å | the cell's energy in eV above its own minimum, of Al_Si–Hf_Si(+1) | of Al_Si–Hf_Si(0). Brackets mark a point that the curve leaves out, as one charge's electrons are changing their state there or before it, and a dash one that wasn't obtained.", "points": ["-1.90 | -4.56 | 2.600 | –", "-1.41 | -3.39 | 1.405 | –", "-0.95 | -2.27 | 0.612 | (2.301)", "-0.53 | -1.27 | 0.183 | (1.576)", "0.00 | 0.00 | 0.000 | 0.804", "0.25 | 0.60 | 0.034 | 0.486", "0.50 | 1.20 | 0.114 | 0.229", "0.75 | 1.80 | (0.202) | 0.060", "1.00 | 2.40 | (0.284) | 0.000", "1.39 | 3.33 | (0.474) | 0.155", "1.75 | 4.22 | – | 0.613", "2.13 | 5.11 | – | 1.410", "2.51 | 6.03 | – | 2.607"]}, "host_crystal": {"primitive_cell_Å": ["4.9192 0.0000 0.0000", "-2.4596 4.2602 0.0000", "0.0000 0.0000 5.4160"], "supercell_matrix": [[-2, 1, 0], [-2, -3, 0], [2, 1, 2]], "nearest_image_Å": 13, "means_over_directions_in_r²SCAN": {"optical_permittivity": 2.4, "static_permittivity": 4.5, "mean_longitudinal_optical_phonon_meV": 124}, "masses_of_one_band_and_valley_in_HSE06": {"electron": {"density_of_states": 0.49, "harmonic_mean": 0.49}, "hole": {"density_of_states": 4.2, "harmonic_mean": 3.0}}}, "notes_on_the_results": {"notes_with_values_in_HSE06_unless_they_name_another_method": ["This Al_Si–Hf_Si(+1) lies 0.06 eV above the lowest that was found at that charge. The level between the two charges' lowest states is at 0.10 eV from the valence band's edge.", "The search for starts, in HSE06 or r²SCAN, met a state well under its own lowest Al_Si–Hf_Si(+1), at this charge or another, in which the host had rearranged further or another defect had formed. That state wasn't taken as a start.", "When the lowest Al_Si–Hf_Si(+1) was given an electron, it relaxed to a state 0.83 eV above the lowest Al_Si–Hf_Si(0).", "In r²SCAN a carrier spread over the cell on relaxing, so there are no values.", "A level that involves a strongly relaxed state can depend on the cell. "]}, "run_times": ["HSE06 relaxation and search for lower electronic states in our DFT code, 4 runs (144 atoms): 27 to 45 s each on one H100.", "HSE06 in our DFT code: both charges' relaxations, the points of both curves, and the searches for lower electronic states (144 atoms): 202 s on one H100.", "HSE06 relaxation of the perfect supercell, and band edges in the primitive cell, in our DFT code (144 atoms): 15 s on one H200.", "HSE06 electron–phonon couplings with the band edges in our DFT code (144 atoms): 85 s on one H100.", "DD-r²SCAN in our DFT code: both charges' relaxations, the points of both curves, and the searches for lower electronic states (144 atoms): 326 s on one H100.", "DD-r²SCAN relaxation of the perfect supercell, and band edges in the primitive cell, in our DFT code (144 atoms): 14 s on one H200.", "HISS in our DFT code: both charges' relaxations, the points of both curves, and the searches for lower electronic states (144 atoms): 271 s on one H100.", "HISS relaxation of the perfect supercell, and band edges in the primitive cell, in our DFT code (144 atoms): 24 s on one H200.", "r²SCAN in our DFT code: both charges' relaxations, the points of both curves, and the searches for lower electronic states (144 atoms): 598 s on 32 vCPUs (Intel Xeon 6975P-C).", "r²SCAN relaxation of the perfect supercell, and band edges in the primitive cell, in our DFT code (144 atoms): 10 s on 32 vCPUs (AMD EPYC)."]}